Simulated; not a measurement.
{"formula": "MgSe2", "space_group": "Pa-3", "property": "electric field gradients and quadrupole couplings", "method": {"name": "r²SCAN", "program": "dft", "known_error": "In our tests on 74 crystals, 83 quadrupole couplings of various elements lay typically 10% from the measured ones, and within 25% four times in five, though small ones can be far off."}, "notes": ["The gradients are for atoms at rest. Vzz is the tensor's principal value of largest size. A coupling is the size of eQVzz/h, for the isotope's tabulated quadrupole moment Q (Stone, IAEA, INDC(NDS)-0833, 2021).", "The remaining notes are on the crystal's structure and ground state.", "The gap in r²SCAN is typically 20 to 30% too narrow, by our tests."], "values": {"sites": {"Mg": {"Vzz_1e21_V_per_m2": 0.23, "asymmetry": 0.0, "Vzz_axis": "along ⟨111⟩", "isotope": "25Mg", "quadrupole_coupling_size_MHz": 1.12, "highest_NQR_line_MHz": 0.336}, "Se": {"Vzz_1e21_V_per_m2": 55.8, "asymmetry": 0.0}}}, "structure": {"cell": {"a": 6.473}, "sites": [["Mg", "4a", 0, 0, 0], ["Se", "8c", 0.394, 0.394, 0.394]], "relaxed_in": "r²SCAN", "starting_structure": "a calculated one from the Materials Project"}, "ground_state": {"method": "r²SCAN", "program": "dft", "energy_above_hull_meV_per_atom": 0, "magnetic_order": "none"}, "run_times": {"this_property": ["r²SCAN single point with electric field gradients (12 atoms, 128 k-points): 5 s on 4 vCPUs (AMD EPYC)."]}}